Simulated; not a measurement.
{"formula": "LaCrO3", "space_group": "Pnma", "property": "electronic permittivity and Born charges", "method": {"name": "HSE06 perturbation theory, with the ions held, on the structure from r²SCAN+U (U = 1 eV on Cr), in its magnetic order", "program": "dft", "known_error": "In our tests of HSE06 on 15 magnetic insulators, beside four in which it gave no value or didn't finish, the electronic permittivity was typically 6% from the measured one, and no crystal's mean error was much over 10%, except in two compounds of Eu, whose values were 20 and 51% too high."}, "notes": ["The indices and the reflectance, at normal incidence, hold well below the gap and above the vibrations, and the polarisability is by Clausius and Mossotti's relation. A single permittivity is a mean over directions, and the single index and the reflectance follow from the mean electronic permittivity. The principal indices are listed lowest first, and the birefringence is their spread.", "Tensors have x along a and y in the plane of a and b, and a Born tensor is that of the atom at its site's listed position, with a row for each direction of the field. An element's sites are numbered in the structure's order.", "The structure's stability wasn't tested in HSE06.", "The remaining notes are on the crystal's structure and ground state.", "In our tests on oxides, the gap in r²SCAN with a U missed measured ones by 0.5 eV on average, and was about as often too wide as too narrow.", "r²SCAN+U can choose the wrong magnetic order, or give one to a crystal that really has none."], "structure": {"cell": {"a": 5.498, "b": 7.776, "c": 5.518}, "sites": [["La", "4c", 0.0242, 0.25, 0.4949], ["Cr", "4a", 0, 0, 0], ["O", "4c", 0.4902, 0.25, 0.5687], ["O", "8d", 0.222, 0.5366, 0.7223]], "relaxed_in": "r²SCAN+U (U = 1 eV on Cr)", "starting_structure": "a measured one from the Crystallography Open Database"}, "values": {"electronic_permittivity": 4.92, "refractive_index": 2.22, "principal_refractive_indices": [2.207, 2.213, 2.232], "birefringence": 0.025, "reflectance_below_the_gap": 0.143, "electronic_polarisability_Å3_per_formula_unit": 7.97, "electronic_permittivity_tensor": [[4.9, 0, 0], [0, 4.87, 0], [0, 0, 4.98]], "born_charges_e": [{"site": "La", "mean": 4.29, "tensor": [[4.24, 0, 0.14], [0, 4.17, 0], [0.22, 0, 4.47]]}, {"site": "Cr", "mean": 3.45, "tensor": [[3.4, -0.05, 0.01], [-0.02, 3.46, 0.01], [0.08, 0.1, 3.5]]}, {"site": "O1", "mean": -2.58, "tensor": [[-2.01, 0, -0.12], [0, -3.4, 0], [-0.14, 0, -2.34]]}, {"site": "O2", "mean": -2.58, "tensor": [[-2.82, 0.08, 0.63], [0.09, -2.11, 0], [0.62, -0.03, -2.82]]}]}, "ground_state": {"method": "r²SCAN+U", "program": "dft", "energy_above_hull_meV_per_atom": 0, "magnetic_order": "antiferromagnetic"}, "run_times": {"this_property": ["HSE06 single point (20 atoms, 24 k-points, spin-polarised): 34 s on 16 vCPUs (AMD EPYC).", "HSE06 DFPT permittivity and Born charges with their ground state (20 atoms, 24 k-points, spin-polarised): 11 min on 32 vCPUs (AMD EPYC).", "Together these used 6.0 vCPU-hours."]}}